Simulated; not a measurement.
{"formula": "La3PtAl3Ge2", "space_group": "P-62m", "property": "plasma frequency and Fermi velocity", "method": {"name": "r²SCAN", "program": "The DFT code and BoltzTraP2 26.3.1", "known_error": "In our tests on 28 metals, its plasma frequencies missed the measured ones by 13% in the median and were mostly too high, most of all in the magnets Fe and FeSn, at 1.7 and 2.6 times the measured."}, "notes": ["BoltzTraP2 interpolated the bands from 231 irreducible k-points. The sums over the Fermi surface are at 300 K, without spin–orbit coupling. The plasma frequency is Drude's, unscreened. All electrons are taken to have one mean free path λ, which isn't calculated. Correlations that make electrons heavier are left out."], "values": {"plasma_frequency_eV": 2.72, "rms_fermi_velocity_1e5_m_per_s": 3.47, "resistivity_times_mean_free_path_1e-16_ohm_m2": 25.2, "lowest_plasma_frequency_eV": 2.61, "highest_plasma_frequency_eV": 2.77, "resistivity_times_mean_free_path_along_best_axis_1e-16_ohm_m2": 24.6, "resistivity_times_mean_free_path_along_worst_axis_1e-16_ohm_m2": 25.5}, "structure": {"cell": {"a": 7.339, "c": 4.389}, "sites": [["La", "3f", 0.4136, 0, 0], ["Pt", "1a", 0, 0, 0], ["Al", "3g", 0.7812, 0, 0.5], ["Ge", "2d", "1/3", "2/3", 0.5]], "relaxed_in": "r²SCAN", "starting_structure": "a calculated one from the Alexandria database"}, "ground_state": {"method": "r²SCAN", "program": "dft", "energy_above_hull_meV_per_atom": 61, "magnetic_order": "none"}, "notes_on_the_results": {"notes": ["The plasma frequency is 2.77 eV in the ab plane and 2.61 along c, with a root mean square of 2.72. On their own k-mesh, these sums have 0.53 states per eV and atom at the Fermi level.", "The resistivity times λ is 25.5 × 10⁻¹⁶ Ω m² in the ab plane and 24.6 along c, with a harmonic mean of 25.2."]}, "run_times": {"this_property": ["r²SCAN single point with band energies, 2 runs (9 atoms, 243 k-points): 23 s (bands at 48 k-points) and 23 s (bands at 96 k-points) on 4 vCPUs (AMD EPYC).", "r²SCAN single point with band energies, 3 runs (9 atoms, 243 k-points): from 14 s (bands at 231 k-points) to 24 s (bands at 320 k-points) on 16 vCPUs (AMD EPYC), summing to 59 s.", "BoltzTraP2, band interpolation and Boltzmann transport, 3 runs (9 atoms, 5 bands): from 3 s (48 irreducible k-points) to 5 s (231 irreducible k-points) on 4 vCPUs (AMD EPYC), summing to 11 s.", "Together these used 20 vCPU-minutes."]}}